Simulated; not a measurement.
{"material": "amorphous Sc₁O₁.₂₉N₀.₁₄ on monolayer MoS₂", "family": "amorphous insulators on monolayer channels", "design": {"channel": "MoS2", "host": "Sc", "guest": null, "share": 0.2, "nitrogen": 0.1}, "what": "one periodic stack of amorphous Sc₁O₁.₂₉N₀.₁₄ and monolayer MoS₂, with two interfaces", "formula": "Mo12Sc49H8N7O67S24", "method": "A stack is periodic, with one perfect trigonal prismatic sheet of 12 formula units between the two faces of a film of the insulator. The film was melted and quenched alone by the learned potential PET-MAD, with every mass set to 25 u, and four hydrogens on each face, which extra anions balance (two H₂O in an oxide). Restraints kept it within 21 Å, the anions apart, and each hydrogen on an anion near its face. That potential, with D3's dispersion, laid the sheet on the film and set the stack's height. Then r²SCAN+rVV10 relaxed its atoms for up to about eight steps at Γ, and r²SCAN at one other k-point lined up the sheet and the film's middle by the potentials at their atoms. The insulator's edges are medians over 6 cells of the glass alone, which PET-MAD quenched and r²SCAN relaxed. They are from PBE0 with 1/ε∞ of exact exchange, in one snapshot of PET-MAD's zero-point and 300 K vibrations. The sheet is cut from the 2H crystal, as r²SCAN+rVV10 relaxes that. Its edges are the free sheet's in HSE06, each moved as spin–orbit coupling moves r²SCAN's. The code is our DFT code, but for the crystal, the spin–orbit shifts and the glass's ε∞, which are VASP's.", "check_against_measurements": {"summary": "This method failed its check, against 20 barriers for holes by photoemission on MoS₂ and WS₂ of one or more layers. A change of insulator was 1.31 eV off (root mean square), where 0.5 was allowed and predicting no change gives 1.28. The values were 1.0 eV off, and the worst, one each of TiO₂ and ZnO, 2.5 eV. Three changes of channel on silica were 0.95 eV off, against 0.57. Six conduction edges by internal photoemission were from 0.4 eV too low to 1.4 eV too high. These figures are from before hydrogen was tethered to the anions in the melt. The channel's gap, which the barrier for electrons subtracts, is unchecked, as are the density, the permittivity and the bonds.", "properties": {}}, "caveats": ["The barriers rest on the dipoles of the film's faces, which the potential and the assumed amount of hydrogen set, and the standard errors leave that out. The potential feels no long-range field, and nothing keeps a film unpolarised. So a stack's barriers are for the film's middle, between faces whose own can differ by 2 eV. An insulator that is grown on a sheet may meet it quite differently, and its screening of the sheet's gap isn't included.", "A stack has a gap if r²SCAN gives it over 0.3 eV at its one k-point. The others are averaged in, and the mean is unsound if they are the majority.", "By our own rule, a cell is partly crystallised if its cations' strongest Bragg peak is over half a perfect crystal's. Glassy ones have 0.15 to 0.4 of it, and some lie between.", "The hybrid's gaps of these glasses can miss those of real films by about 2 eV either way. Silica's is 9.9 eV against a measured 8.9 (Afanas'ev and Stesmans, 2000).", "The quick quench leaves defects in some films, such as molecules of water, or silicon with under four anions."], "this_stack": {"electron_barrier_ev": 2.65, "hole_barrier_ev": 0.317, "r2scan_gap_at_one_k_point_ev": 1.468}, "mean_of_all_stacks": {"electron_barrier_ev": 2.758, "hole_barrier_ev": 0.209, "percent_with_a_gap": 100.0}, "partly_crystallised": false, "strongest_bragg_peak_of_the_cations": 0.411, "closest_pair_across_without_hydrogen": {"atoms": "S–O", "angstrom": 2.88}, "hydrogens_on_no_anion": 0, "oxygens_with_two_or_more_hydrogens": 0, "quench_ps": 15.0, "structure_from_learned_potential": {"lattice_angstrom": [[11.0, 0.0, 0.0], [-5.5, 9.526, 0.0], [0.0, 0.0, 24.028]], "sites_fractional": [["Mo", 0.1541, 0.6409, 0.0682], ["S", 0.8201, 0.309, 0.0027], ["S", 0.8221, 0.3079, 0.1319], ["Mo", 0.3219, 0.9767, 0.0689], ["S", 0.9878, 0.6428, 0.0043], ["S", 0.9892, 0.6411, 0.1338], ["Mo", 0.1543, 0.1407, 0.0689], ["S", 0.8214, 0.8077, 0.0051], ["S", 0.8222, 0.8097, 0.1348], ["Mo", 0.3205, 0.4733, 0.0692], ["S", 0.9873, 0.1393, 0.0035], ["S", 0.9877, 0.1431, 0.1328], ["Mo", 0.4895, 0.8087, 0.0691], ["S", 0.1562, 0.4753, 0.0029], ["S", 0.1492, 0.4701, 0.1314], ["Mo", 0.4886, 0.3081, 0.0694], ["S", 0.1536, 0.9729, 0.0049], ["S", 0.1555, 0.9759, 0.1339], ["Mo", 0.6557, 0.6408, 0.07], ["S", 0.3222, 0.3083, 0.0046], ["S", 0.3209, 0.3074, 0.134], ["Mo", 0.8214, 0.9754, 0.069], ["S", 0.4887, 0.6403, 0.0054], ["S", 0.4884, 0.6406, 0.134], ["Mo", 0.6545, 0.1418, 0.0679], ["S", 0.3233, 0.8094, 0.0043], ["S", 0.3215, 0.8098, 0.1326], ["Mo", 0.8215, 0.475, 0.0686], ["S", 0.4873, 0.1425, 0.0038], ["S", 0.4892, 0.1422, 0.1334], ["Mo", 0.9886, 0.8084, 0.0698], ["S", 0.6545, 0.4753, 0.0046], ["S", 0.6557, 0.4742, 0.1344], ["Mo", 0.9861, 0.3065, 0.0666], ["S", 0.655, 0.9739, 0.0039], ["S", 0.6554, 0.977, 0.1334], ["O", 0.8273, 0.2786, 0.4221], ["O", 0.3814, 0.1256, 0.285], ["O", 0.2929, 0.2264, 0.71], ["O", 0.66, 0.3484, 0.3691], ["Sc", 0.0415, 0.8031, 0.4718], ["O", 0.1489, 0.6991, 0.6303], ["O", 0.5861, 0.6507, 0.7916], ["Sc", 0.59, 0.9976, 0.5554], ["Sc", 0.9273, 0.1789, 0.4562], ["Sc", 0.0719, 0.7962, 0.6792], ["Sc", 0.8672, 0.4348, 0.7438], ["O", 0.7765, 0.991, 0.4254], ["Sc", 0.4603, 0.3457, 0.7658], ["Sc", 0.47, 0.2921, 0.3308], ["O", 0.406, 0.4564, 0.582], ["O", 0.8956, 0.858, 0.4728], ["O", 0.6401, 0.6879, 0.6392], ["O", 0.9613, 0.4597, 0.514], ["O", 0.6879, 0.0126, 0.8196], ["O", 0.0303, 0.1263, 0.7801], ["O", 0.1142, 0.3854, 0.4345], ["O", 0.0113, 0.8926, 0.7369], ["O", 0.3292, 0.382, 0.8153], ["Sc", 0.9258, 0.9398, 0.3882], ["O", 0.5881, 0.284, 0.4954], ["Sc", 0.6451, 0.9042, 0.3549], ["Sc", 0.6849, 0.772, 0.4611], ["O", 0.9111, 0.6301, 0.4219], ["O", 0.4298, 0.7768, 0.7774], ["Sc", 0.8315, 0.1036, 0.7583], ["O", 0.9971, 0.7204, 0.5486], ["Sc", 0.4003, 0.5918, 0.8361], ["Sc", 0.3678, 0.0969, 0.6842], ["N", 0.2947, 0.5193, 0.3348], ["O", 0.1494, 0.2161, 0.6174], ["O", 0.3594, 0.5629, 0.4911], ["Sc", 0.8011, 0.723, 0.7567], ["O", 0.7371, 0.3249, 0.2623], ["Sc", 0.9672, 0.2459, 0.6063], ["O", 0.5631, 0.29, 0.6785], ["Sc", 0.0428, 0.7314, 0.3498], ["Sc", 0.227, 0.3765, 0.5289], ["O", 0.0607, 0.1377, 0.4101], ["O", 0.3245, 0.3106, 0.3788], ["Sc", 0.7588, 0.9082, 0.6489], ["Sc", 0.3646, 0.8321, 0.6379], ["Sc", 0.538, 0.4438, 0.5153], ["O", 0.5775, 0.5329, 0.4352], ["Sc", 0.5209, 0.693, 0.7161], ["O", 0.8585, 0.8172, 0.8322], ["O", 0.4833, 0.4886, 0.7044], ["O", 0.1489, 0.3764, 0.7079], ["O", 0.286, 0.6053, 0.2292], ["O", 0.0105, 0.3237, 0.3037], ["Sc", 0.4024, 0.1079, 0.5295], ["Sc", 0.7277, 0.5619, 0.3747], ["O", 0.304, 0.8909, 0.7102], ["Sc", 0.0846, 0.0986, 0.6971], ["N", 0.7656, 0.1852, 0.5741], ["O", 0.2007, 0.5469, 0.8209], ["O", 0.3449, 0.7548, 0.5577], ["Sc", 0.2188, 0.7268, 0.7863], ["O", 0.7324, 0.8612, 0.7302], ["O", 0.1742, 0.698, 0.4646], ["Sc", 0.1263, 0.3478, 0.7889], ["O", 0.7248, 0.504, 0.7514], ["O", 0.5774, 0.0426, 0.3538], ["O", 0.8775, 0.6864, 0.3078], ["Sc", 0.2414, 0.1334, 0.4297], ["O", 0.4014, 0.1187, 0.3967], ["Sc", 0.438, 0.5835, 0.2723], ["O", 0.161, 0.9916, 0.6426], ["O", 0.4821, 0.0053, 0.4848], ["Sc", 0.0607, 0.9472, 0.818], ["Sc", 0.7587, 0.7679, 0.2855], ["O", 0.8868, 0.3742, 0.6661], ["O", 0.1075, 0.9172, 0.3927], ["O", 0.0244, 0.1879, 0.5288], ["Sc", 0.1409, 0.3136, 0.358], ["O", 0.3474, 0.6304, 0.6652], ["Sc", 0.3983, 0.5318, 0.4102], ["O", 0.589, 0.8388, 0.5153], ["O", 0.6555, 0.0891, 0.7168], ["N", 0.1743, 0.1184, 0.8844], ["Sc", 0.7692, 0.3577, 0.539], ["N", 0.5773, 0.509, 0.2951], ["Sc", 0.3731, 0.9828, 0.3305], ["N", 0.4477, 0.1457, 0.7779], ["Sc", 0.3925, 0.7788, 0.4743], ["O", 0.9937, 0.5231, 0.3482], ["O", 0.523, 0.7251, 0.8901], ["O", 0.6518, 0.6523, 0.5315], ["Sc", 0.0082, 0.4978, 0.4338], ["O", 0.5713, 0.8781, 0.6262], ["N", 0.4587, 0.0564, 0.6057], ["O", 0.1959, 0.0006, 0.5065], ["Sc", 0.3066, 0.3949, 0.6577], ["O", 0.8947, 0.9128, 0.5933], ["Sc", 0.8338, 0.324, 0.3285], ["Sc", 0.1207, 0.5252, 0.6697], ["O", 0.6988, 0.4693, 0.5818], ["Sc", 0.6706, 0.201, 0.6505], ["O", 0.4976, 0.7511, 0.4102], ["O", 0.0529, 0.6135, 0.734], ["O", 0.8619, 0.6752, 0.6653], ["O", 0.7336, 0.7564, 0.3734], ["O", 0.3316, 0.2706, 0.5005], ["Sc", 0.6014, 0.1745, 0.4215], ["Sc", 0.5204, 0.9994, 0.7774], ["O", 0.9052, 0.1072, 0.6739], ["Sc", 0.0852, 0.0439, 0.5672], ["N", 0.8595, 0.9743, 0.3103], ["Sc", 0.8223, 0.7035, 0.5798], ["O", 0.1728, 0.8537, 0.8242], ["O", 0.1314, 0.4489, 0.5912], ["Sc", 0.4988, 0.6772, 0.5755], ["O", 0.9172, 0.3067, 0.7828], ["Sc", 0.1243, 0.632, 0.5501], ["Sc", 0.6778, 0.8313, 0.8424], ["Sc", 0.6562, 0.4999, 0.665], ["O", 0.2245, 0.7748, 0.3141], ["Sc", 0.1578, 0.5582, 0.2962], ["O", 0.5768, 0.7776, 0.285], ["H", 0.3055, 0.6806, 0.2036], ["H", 0.7334, 0.295, 0.2244], ["H", 0.8979, 0.0596, 0.2847], ["H", 0.6307, 0.48, 0.2677], ["H", 0.362, 0.0892, 0.8036], ["H", 0.236, 0.0978, 0.9097], ["H", 0.2377, 0.2143, 0.866], ["H", 0.1084, 0.1312, 0.9107]]}, "structure_after_r2scan": {"lattice_angstrom": [[11.0, 0.0, 0.0], [-5.5, 9.526, 0.0], [0.0, 0.0, 24.028]], "sites_fractional": [["Mo", 0.1399, 0.6088, 0.0659], ["S", 0.8064, 0.2762, 0.0008], ["S", 0.8069, 0.2749, 0.1305], ["Mo", 0.3074, 0.9442, 0.0658], ["S", 0.9734, 0.6098, 0.0013], ["S", 0.9743, 0.6088, 0.1317], ["Mo", 0.1403, 0.1092, 0.067], ["S", 0.8062, 0.775, 0.002], ["S", 0.8072, 0.7766, 0.1324], ["Mo", 0.3067, 0.4428, 0.0678], ["S", 0.9737, 0.1082, 0.0012], ["S", 0.9732, 0.1098, 0.1314], ["Mo", 0.4745, 0.7758, 0.0663], ["S", 0.1418, 0.4427, 0.0011], ["S", 0.1366, 0.4405, 0.1308], ["Mo", 0.4745, 0.2764, 0.0673], ["S", 0.1392, 0.9425, 0.0016], ["S", 0.1412, 0.943, 0.1317], ["Mo", 0.6403, 0.6087, 0.0673], ["S", 0.3083, 0.2779, 0.003], ["S", 0.307, 0.2755, 0.1326], ["Mo", 0.8065, 0.9424, 0.0666], ["S", 0.4732, 0.6075, 0.0025], ["S", 0.4749, 0.6096, 0.1324], ["Mo", 0.6397, 0.1086, 0.0659], ["S", 0.308, 0.7763, 0.0009], ["S", 0.307, 0.7782, 0.1295], ["Mo", 0.8072, 0.4429, 0.0664], ["S", 0.4738, 0.1109, 0.001], ["S", 0.4741, 0.1089, 0.1315], ["Mo", 0.9739, 0.7759, 0.067], ["S", 0.64, 0.4429, 0.0019], ["S", 0.6415, 0.4424, 0.1322], ["Mo", 0.9733, 0.2754, 0.0654], ["S", 0.6402, 0.9416, 0.001], ["S", 0.6402, 0.9431, 0.1314], ["O", 0.83, 0.2883, 0.4228], ["O", 0.3866, 0.1336, 0.285], ["O", 0.2962, 0.2356, 0.7112], ["O", 0.6632, 0.357, 0.3688], ["Sc", 0.0468, 0.8133, 0.4716], ["O", 0.1536, 0.7099, 0.6317], ["O", 0.5893, 0.6562, 0.7926], ["Sc", 0.5942, 0.0059, 0.5561], ["Sc", 0.9306, 0.1879, 0.457], ["Sc", 0.0732, 0.8032, 0.6806], ["Sc", 0.8698, 0.4441, 0.7444], ["O", 0.7791, 0.9995, 0.4259], ["Sc", 0.4669, 0.3571, 0.7664], ["Sc", 0.4722, 0.2998, 0.3311], ["O", 0.4096, 0.4648, 0.5834], ["O", 0.8989, 0.8657, 0.4727], ["O", 0.6445, 0.6969, 0.6404], ["O", 0.9667, 0.4703, 0.5148], ["O", 0.6875, 0.0223, 0.8198], ["O", 0.0325, 0.1345, 0.7813], ["O", 0.1177, 0.3938, 0.4347], ["O", 0.0125, 0.9, 0.7382], ["O", 0.3328, 0.3906, 0.8159], ["Sc", 0.9292, 0.9492, 0.3884], ["O", 0.5901, 0.2917, 0.4958], ["Sc", 0.646, 0.9111, 0.3555], ["Sc", 0.6881, 0.7808, 0.462], ["O", 0.9155, 0.6402, 0.4216], ["O", 0.4341, 0.7814, 0.78], ["Sc", 0.833, 0.1134, 0.7593], ["O", 0.0027, 0.7327, 0.5492], ["Sc", 0.4035, 0.5999, 0.8367], ["Sc", 0.3718, 0.107, 0.6854], ["N", 0.2965, 0.5288, 0.3364], ["O", 0.1515, 0.2242, 0.6187], ["O", 0.3613, 0.5724, 0.4931], ["Sc", 0.8025, 0.7307, 0.759], ["O", 0.7446, 0.3395, 0.2617], ["Sc", 0.9694, 0.2545, 0.6072], ["O", 0.5663, 0.3004, 0.6801], ["Sc", 0.0437, 0.7395, 0.3486], ["Sc", 0.2303, 0.3847, 0.5304], ["O", 0.0632, 0.1462, 0.4103], ["O", 0.3274, 0.3205, 0.3788], ["Sc", 0.7617, 0.9165, 0.6507], ["Sc", 0.3688, 0.8419, 0.6389], ["Sc", 0.5411, 0.4521, 0.5165], ["O", 0.5805, 0.5414, 0.4362], ["Sc", 0.523, 0.7005, 0.7169], ["O", 0.8602, 0.8292, 0.8338], ["O", 0.4864, 0.4979, 0.7049], ["O", 0.1528, 0.3868, 0.7097], ["O", 0.2842, 0.6006, 0.2275], ["O", 0.0139, 0.3345, 0.3039], ["Sc", 0.4061, 0.1155, 0.5297], ["Sc", 0.7303, 0.5696, 0.3764], ["O", 0.3148, 0.9019, 0.7132], ["Sc", 0.0876, 0.1069, 0.6982], ["N", 0.7692, 0.1948, 0.5739], ["O", 0.203, 0.5544, 0.8227], ["O", 0.3493, 0.7653, 0.5588], ["Sc", 0.2214, 0.734, 0.7879], ["O", 0.7338, 0.8697, 0.7324], ["O", 0.1782, 0.7077, 0.4653], ["Sc", 0.1276, 0.3556, 0.7906], ["O", 0.7275, 0.5133, 0.7523], ["O", 0.5747, 0.0465, 0.3555], ["O", 0.8767, 0.6904, 0.307], ["Sc", 0.2446, 0.1442, 0.4303], ["O", 0.4049, 0.1303, 0.3968], ["Sc", 0.4389, 0.5894, 0.2741], ["O", 0.1647, 0.0002, 0.6445], ["O", 0.4851, 0.0134, 0.4855], ["Sc", 0.0631, 0.9566, 0.8186], ["Sc", 0.7587, 0.7732, 0.2871], ["O", 0.891, 0.3832, 0.6672], ["O", 0.1116, 0.9262, 0.3921], ["O", 0.0283, 0.1963, 0.5296], ["Sc", 0.1431, 0.3207, 0.358], ["O", 0.3518, 0.6403, 0.6658], ["Sc", 0.3992, 0.5384, 0.4123], ["O", 0.5913, 0.8463, 0.5161], ["O", 0.657, 0.0985, 0.7167], ["N", 0.2005, 0.131, 0.8798], ["Sc", 0.7732, 0.3674, 0.5383], ["N", 0.579, 0.5175, 0.2952], ["Sc", 0.3717, 0.9897, 0.332], ["N", 0.4533, 0.1576, 0.7791], ["Sc", 0.3969, 0.7885, 0.4748], ["O", 0.9976, 0.5326, 0.349], ["O", 0.5284, 0.7314, 0.8916], ["O", 0.6551, 0.661, 0.5325], ["Sc", 0.0149, 0.5087, 0.4346], ["O", 0.5753, 0.8867, 0.6271], ["N", 0.4622, 0.0656, 0.6067], ["O", 0.1996, 0.0123, 0.5064], ["Sc", 0.3083, 0.4026, 0.659], ["O", 0.8979, 0.9211, 0.5949], ["Sc", 0.8383, 0.3352, 0.3295], ["Sc", 0.1238, 0.5341, 0.6706], ["O", 0.7028, 0.4776, 0.5823], ["Sc", 0.6735, 0.2118, 0.6507], ["O", 0.5013, 0.7576, 0.4112], ["O", 0.0564, 0.6229, 0.7348], ["O", 0.8656, 0.6828, 0.6659], ["O", 0.7365, 0.7648, 0.3738], ["O", 0.3356, 0.2827, 0.5002], ["Sc", 0.6039, 0.1826, 0.4218], ["Sc", 0.519, 0.0061, 0.7764], ["O", 0.9081, 0.1159, 0.6754], ["Sc", 0.0876, 0.0514, 0.5683], ["N", 0.8601, 0.9818, 0.3107], ["Sc", 0.8261, 0.7123, 0.5804], ["O", 0.1745, 0.8607, 0.8256], ["O", 0.1355, 0.4578, 0.5928], ["Sc", 0.5013, 0.6855, 0.5767], ["O", 0.9205, 0.3166, 0.7836], ["Sc", 0.1294, 0.6429, 0.5511], ["Sc", 0.6772, 0.8406, 0.8406], ["Sc", 0.6589, 0.5099, 0.6651], ["O", 0.2258, 0.7821, 0.3133], ["Sc", 0.159, 0.5653, 0.2969], ["O", 0.5773, 0.7838, 0.2849], ["H", 0.3123, 0.6873, 0.2079], ["H", 0.7581, 0.3141, 0.225], ["H", 0.9005, 0.0688, 0.286], ["H", 0.6367, 0.4889, 0.2701], ["H", 0.3658, 0.099, 0.8036], ["H", 0.2706, 0.1102, 0.899], ["H", 0.2568, 0.2277, 0.8605], ["H", 0.1442, 0.1426, 0.9108]]}, "definitions": "The barrier for holes is the channel's valence edge less the insulator's, and that for electrons is the insulator's conduction edge less the channel's. By our own rule, the glass's valence edge passes over one filled level for every 20 anions, which in oxides usually puts it 0.2 to 0.7 eV under the highest, and with nitrogen can put it further. Its conduction edge passes over up to as many empty levels that are spread over fewer than ten atoms.", "run_times": ["r²SCAN and HSE06 on the channel in our DFT code, 2 runs (3 to 12 atoms): 8 to 30 s each on 16 vCPUs (AMD EPYC, Intel Xeon).", "melt, quench and vibrations of the glass with PET-MAD, 6 runs (107 atoms): 2,250 to 2,379 s each on 4 vCPUs (AMD EPYC).", "r²SCAN relaxation of the glass in our DFT code, 6 runs (107 atoms): 133 to 619 s each on 16 vCPUs (AMD EPYC, Intel Xeon).", "levels of the glass in our DFT code, once with HSE06 and twice with dielectric-dependent PBE0, 6 runs (107 atoms): 190 to 621 s each on 16 vCPUs (AMD EPYC, Intel Xeon).", "melt and quench of the film with PET-MAD, 16 runs (131 atoms): 972 to 2,315 s each on 4 vCPUs (AMD EPYC, Intel Xeon).", "relaxation of the sheet on the film with PET-MAD and D3, 16 runs (167 atoms): 292 to 710 s each on 4 vCPUs (AMD EPYC, Intel Xeon).", "r²SCAN+rVV10 relaxation of the stack in our DFT code, 16 runs (167 atoms): 60 to 296 s each on 16 vCPUs (AMD EPYC, Intel Xeon)."]}